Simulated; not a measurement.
{"property": "adsorption energy", "adsorbate": "PH3", "adsorbate_name": "phosphine", "adsorbate_formula": "H3P", "surface": "bare Ir(111)", "series": ["Adsorption of the hydrides of Si, P, S and Cl on bare Ir(111), changing the element", "Adsorption of the hydrides of group 15 on bare Ir(111), changing the element", "Adsorption of the compounds MH3 on bare Ir(111), changing the central atom M", "Adsorption of PH3 on the close-packed faces of bare metals, changing the metal"], "definition": "The energy of the slab with one adsorbate, less those of the relaxed clean slab and the free adsorbate, so that a negative one means binding. It has no zero-point, thermal or spin–orbit term.", "method": "Plane-wave PAW DFT, with a dipole correction and Gaussian smearing of 0.2 eV, extrapolated to none. r²SCAN+rVV10 relaxed the slabs at a cutoff of 570 eV with a shifted 2×2 mesh, and their energies are single points with a shifted 3×3 mesh. rev-vdW-DF2, vdW-DF2 and RPBE each relaxed the lowest structure and its references again, with no search of its own (so a looser form may be lower in it) and with the slab scaled to its own lattice, at 510 eV (570 for vdW-DF2). The free adsorbate is in a box, at Γ with 0.01 eV of smearing. The DFT code's cutoffs are the middle of a smooth edge, and its single points have its search for lower electronic states. The slab's runs have no spin.", "slab": "The slab was cut from the bulk crystal, with 4 atomic layers. The lowest 2 are held at the bulk's places. Its cell has 64 Ir, and one adsorbate on one side, which is 0.98 per nm².", "search": "The learned potential PET-MAD with D3 and another learned potential proposed poses from 208 starts and 48 further moves. DFT took a few steps in 8 trials, and went on to relax 4. The search was for the whole molecule, and didn't look for its reactions, whose products may lie much lower. Starts were put in contact, so a barrier may lie between the gas and a structure here.", "known_errors": "Against 16 measured energies of NH₃ and small organic molecules on Cu, Ag, Au and Pt, r²SCAN+rVV10 failed our check. It missed them by 0.22 eV on average (31% of their mean), always binding too strongly, and changes between like cases by 0.22 eV (42%). The other methods' errors in the energies were 11% in rev-vdW-DF2, 34% in vdW-DF2 and 55% in RPBE (4 cases). None of those adsorbates had P. Against the RPA on its own structures, on Cu, Ru, Mo and TiN, r²SCAN+rVV10 bound molecules more strongly by 0.42 eV on average (44%, in 38 cases), and atoms and radicals by 0.45 eV (12%, in 17). rev-vdW-DF2 did so by 21% and 13%. In 70 random cases, two searches that were at least as thorough as this one differed by over 0.05 eV in five (by up to 1.2 eV, or about 50%), and in a sixth only one of them found a minimum with the molecule whole. So a lower structure is missed in a few per cent or more. In 25 cases, 1.3 to 2 times the area moved the energy by 0.02 eV on average (1%), and 0.19 at most. On ten metallic faces two more held layers moved CO's and O's energies by 0.06 eV on average (2%), and by 0.13 at most. ", "adsorption_energy_eV": {"r²SCAN+rVV10": -2.1, "rev-vdW-DF2": -1.83, "vdW-DF2": -1.34, "RPBE": -1.28}, "lower_product_from_another_start": {"about": "So in r²SCAN+rVV10 the whole adsorbate is at best metastable. The barrier to this wasn't calculated and may be high, and other products may lie lower.", "binding": "It is split into PH2 (bonded to the surface's Ir) and H (bonded to the surface's Ir). Within the adsorbate 1 P–H bond opened.", "energy_from_the_same_zero_eV": {"r²SCAN+rVV10": -2.79, "rev-vdW-DF2": -2.4}}, "log10_of_the_desorption_rate_per_s": {"about": "Only an estimate, which takes the binding energy for the barrier. Its prefactor of 1e15 per second is assumed, and could be off by two or three powers of ten. Each 0.1 eV of error in the energy is about another, and r²SCAN+rVV10 mostly binds too strongly, so the true rate is probably higher, and may lie outside the range. A reaction may come first.", "150 °C": {"r²SCAN+rVV10": -10, "range_over_the_functionals": [-10, 0]}, "300 °C": {"r²SCAN+rVV10": -3, "range_over_the_functionals": [-3, 4]}}, "in_r²SCAN+rVV10": {"geometry": {"about": "A bond here is a distance within 0.4 Å of the sum of two covalent radii, or 0.3 Å with H.", "binding": "Its P is bonded to 1 Ir of the surface.", "bonds_to_the_surface": {"adsorbate P (which had bonds to 3 H) to surface Ir": {"ang": [2.23], "bond_index_ICOBI": [0.67]}}, "height_of_its_lowest_P_over_the_outermost_Ir_ang": 2.37, "its_most_changed_bonds_free_and_adsorbed_ang": {"P–H": [[1.419, 1.41], [1.419, 1.41], [1.419, 1.41]]}, "angles_free_and_adsorbed_deg": {"at its bonded P": [[92.8, 92.8, 92.8], [99.7, 99.7, 99.8]]}, "largest_move_in_the_slab_but_for_H_ang": {"Ir": 0.15}, "shortest_distance_to_its_periodic_images_ang": 8.69}, "parts_of_the_energy_eV": {"straining_the_slab": 0.15, "straining_the_adsorbate": 0.08, "joining_the_two_in_those_shapes": -2.33}, "rVV10's_term_within_the_whole_eV": -0.26, "bader_charges_e": {"net_on_the_adsorbate's_atoms": 0.36, "at_its_closest_bonds_before_and_after": {"adsorbate P (which had bonds to 3 H)": [1.52, 1.91], "surface Ir": [-0.07, -0.15]}}, "dipole_of_the_free_adsorbate_debye": 0.64, "work_function_clean_and_covered_eV": [5.63, 4.78], "d_band_centre_of_the_clean_site_from_the_fermi_level_eV": {"Ir": -2.32}, "vibrations": {"about": "Harmonic and unscaled. The slab is fixed but for atoms bonded to the adsorbate (unless 6.5 or more times as heavy as their partner), so some modes are partly the slab's. The zero-point change is with all of it fixed. The adsorbed list has only modes with over 12% of their kinetic energy on the adsorbate. Modes against the surface are rough, and those under 100 cm⁻¹ aren't listed.", "free_per_cm": [2404, 2403, 2392, 1132, 1132, 1000], "adsorbed_per_cm": [2427, 2427, 2423, 1103, 1102, 1022, 610, 609, 377], "change_of_zero_point_energy_on_adsorption_eV": 0.11}, "structure": {"about": "In Å, from the slab's nearest atom, with z along the outward normal.", "cell_ang": [[10.844, 0.0, 0.0], [-5.422, 9.391, 0.0], [0.0, 0.0, 24.0]], "adsorbate": ["P -0.01 0.00 2.23", "H -1.10 0.62 2.88", "H 0.00 -1.24 2.89", "H 1.06 0.64 2.89"], "nearest_atoms_of_the_slab": ["Ir 0.00 0.00 0.00", "Ir -2.74 -0.01 -0.15", "Ir 1.36 2.37 -0.15", "Ir -1.36 2.37 -0.15", "Ir 1.37 -2.37 -0.15", "Ir -1.37 -2.36 -0.15", "Ir 2.73 0.00 -0.15", "Ir -4.07 2.35 -0.15", "Ir 0.00 -4.70 -0.15", "Ir 4.07 2.35 -0.15"]}}, "as_the_other_functionals_relaxed_it": {"rev-vdW-DF2": {"lattice_longer_by_percent": 0.6, "bond_from_its_P_to_Ir_ang": 2.25}, "vdW-DF2": {"lattice_longer_by_percent": 4.0, "bond_from_its_P_to_Ir_ang": 2.29}, "RPBE": {"lattice_longer_by_percent": 1.4, "bond_from_its_P_to_Ir_ang": 2.25}}, "orbital_levels_from_the_vacuum_eV": {"about": "An empty level within 1.2 eV of the vacuum is left out.", "r²SCAN+rVV10": {"free_adsorbate": {"highest_filled": -6.95}}}, "runs_below": "They are those on the slab with its adsorbate, and any that ran out of memory. The references' had like inputs, and are left out with their warnings. The first steps were stopped after six on purpose, which the DFT code can call a failure.", "run_times": ["relaxations with a learned potential, and not DFT (68 atoms): 16 s on one shared H100.", "search for poses with the learned potential PET-MAD-S 1.6.0 and D3 (68 atoms): 579 s on 16 vCPUs (Intel Xeon).", "r²SCAN+rVV10 first steps from several poses in the DFT code, 3 runs (68 atoms): 241 to 810 s each on 8 vCPUs (AMD EPYC).", "r²SCAN+rVV10 relaxation, 2 runs (68 atoms): 127 to 385 s each on 8 vCPUs (AMD EPYC).", "r²SCAN+rVV10 forces at displaced structures, for vibrations, in the DFT code (68 atoms): 2,578 s on 8 vCPUs (AMD EPYC).", "r²SCAN+rVV10 single point, 3 runs (68 atoms): 416 to 965 s each on 8 vCPUs (AMD EPYC).", "rev-vdW-DF2 relaxation, 2 runs (68 atoms): 110 to 412 s each on 8 vCPUs (AMD EPYC).", "rev-vdW-DF2 single point, 2 runs (68 atoms): 130 to 144 s each on 8 vCPUs (AMD EPYC).", "vdW-DF2 relaxation, 2 runs (68 atoms): 161 to 627 s each on 8 vCPUs (AMD EPYC).", "vdW-DF2 single point, 2 runs (68 atoms): 114 to 115 s each on 8 vCPUs (AMD EPYC).", "RPBE relaxation, 2 runs (68 atoms): 108 to 522 s each on 8 vCPUs (AMD EPYC, Intel Xeon).", "RPBE single point, 2 runs (68 atoms): 105 to 119 s each on 8 vCPUs (AMD EPYC)."]}